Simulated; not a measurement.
{"formula": "CmMnPO", "space_group": "P4/nmm", "property": "refractive index and optical absorption", "method": {"name": "r²SCAN by independent particles, moved to HSE06's gap, without excitons, local fields, phonons or spin–orbit coupling", "program": "dft", "known_error": "We have no test on magnets, and in our tests on 54 other crystals with direct gaps over 1.2 eV, it missed the refractive index measured below the gap by 3% on average."}, "notes": ["The onsets share the error of HSE06's gap. We have no test on such magnets, and in our tests on four magnetic dioxides of actinides HSE06 missed the measured gap by 0.3 eV on average.", "The remaining notes are on the crystal's structure and ground state.", "Nearly all the compounds of Cm from which the hull is built are copies of like elements' compounds, so a missing competing phase is likelier than usual.", "r²SCAN can choose the wrong magnetic order, or give one to a crystal that really has none."], "caution": "Some of these results are doubtful; see the notes after them.", "values": {"refractive_index_at_long_wavelengths": 3.06, "electronic_permittivity": 9.39, "refractive_index_at_589_nm": 3.61, "refractive_index_at_589_nm_by_polarisation": {"across c": 3.79, "along c": 3.23}, "birefringence_at_long_wavelengths": 0.391, "birefringence_at_589_nm": 0.609, "abbe_number": null, "onset_of_direct_absorption_at_1_per_μm_eV": 1.72, "onset_above_band_gap_eV": 0.2, "onset_of_direct_absorption_at_10_per_μm_eV": 2.28, "direct_absorption_at_589_nm_per_μm": 8.1, "efficiency_of_an_ideal_solar_cell_0.5_μm_thick_by_direct_absorption_percent": 24.4}, "structure": {"origin_choice": 2, "cell": {"a": 3.956, "c": 8.631}, "sites": [["Cm", "2c", 0.25, 0.25, 0.3617], ["Mn", "2a", 0.75, 0.25, 0], ["P", "2c", 0.25, 0.25, 0.8378], ["O", "2b", 0.75, 0.25, 0.5]], "relaxed_in": "r²SCAN", "starting_structure": "a guess, made by putting other elements into another crystal's structure, with its cell estimated from like compounds, by learned potentials and a fit to DFT's volumes"}, "ground_state": {"method": "r²SCAN", "program": "dft", "energy_above_hull_meV_per_atom": 0, "magnetic_order": "antiferromagnetic", "kind_of_order_is_decided_in_this_method": false}, "notes_on_the_results": {"notes": ["Every transition is moved up by 0.59 eV, which makes the least direct gap 1.72 eV, as in HSE06. The band gap in HSE06 is 1.52 eV, and without phonons nothing is absorbed between the two.", "The transition across r²SCAN's least direct gap, at Γ, is allowed: its Kane energy 2|p|²/m is 1.63 eV, as a mean over polarisations (2.5 across c and 0.00 along c). That is summed over the 2 transitions within about 0.03 eV of the lowest. Another strong transition lies only 0.06 eV higher, and isn't counted.", "Some polarisation reaches 1 per μm at 1.72 eV, and at 1.87 eV all of them do, a spread of 0.15 eV. By axis, it is first reached at 1.72 eV across c and 1.87 eV along c.", "Up to 9 eV, the mean ε₂, smoothed by 0.1 eV, has peaks of 8.8 at 2.6 eV, 8.8 at 3.3 eV, 7.6 at 5.3 eV and 8.4 at 6.5 eV.", "Light of 589 nm lies above the direct gap, so the index there is the real part of a complex one, which we haven't tested and which can change fast with the wavelength. The mean index rises by 0.0469 from 656 to 486 nm, for an Abbe number of 55.6, which doesn't count, since the crystal absorbs at or near those wavelengths.", "Sunlight (AM1.5G) offers 28.5 mA/cm² above the band gap of 1.52 eV, of which a film 500 nm thick on a mirror, with no reflection at its front, absorbs 21.9 by direct transitions. With only the radiative loss of a perfect absorber with that gap, a film's efficiency would be 24.4%.", "In a magnet one shift for all transitions is crude, and those within an ion's own shell, which colour many such crystals, are missing. Its magnetic order, with its orbitals, has less symmetry than the given structure, and so adds to any difference between polarisations. Domains, or warmth, would average that part out. If p, d or f levels of Cm form a band edge, spin–orbit coupling mixes them, which can shrink the spread between polarisations. r²SCAN misplaces the f levels of Cm, so the transitions from or to them are unreliable.", "The order of its spins splits polarisations that the given structure makes alike, so the spread of the onsets is unsure, and the birefringence may owe something to that order.", "The remaining notes are on the crystal's structure and ground state.", "Without a U, the gap in r²SCAN of a compound with moments on an open d shell can be several times too narrow.", "Its orders lie further apart than couplings of spins could put them, mostly by their fillings of the 5f orbitals, so the order is in doubt."]}, "run_times": {"this_property": ["HSE06 single point with band energies (8 atoms, 64 k-points, bands at 1 k-point, spin-polarised): 3.5 min on 16 vCPUs (AMD EPYC).", "r²SCAN single point with independent-particle optics, 2 runs (8 atoms, 294 k-points, spin-polarised): 2.2 min (1 k-point for the optics, 46 empty bands) and 21 min (62 empty bands, k·p interpolation between the k-points) on 4 vCPUs (Intel Xeon).", "Together these used 2.5 vCPU-hours."]}}